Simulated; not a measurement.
{"formula": "HgZnPdF6", "space_group": "P-31c", "property": "band gap", "method": {"name": "HSE06, without phonons or spin–orbit coupling", "program": "dft", "known_error": "In our one test on a magnet of a 4d or 5d metal HSE06's gap was about 2 eV wider than the measured one, and in 44 magnetic insulators of 3d metals it missed by 0.7 eV on average."}, "notes": ["Excitations within a partly filled d shell can absorb light far below this gap.", "Spin–orbit coupling, which is left out, may change this gap.", "The remaining notes are on the crystal's structure and ground state.", "r²SCAN can choose the wrong magnetic order, or give one to a crystal that really has none."], "values": {"band_gap_eV": 3.17, "gap_type": "indirect, but nearly direct", "valence_top_at": "A", "conduction_bottom_at": "Γ", "least_direct_gap_eV": 3.19, "least_direct_gap_at": "Γ", "band_gap_with_spin_orbit_eV": null}, "structure": {"cell": {"a": 5.497, "c": 9.576}, "sites": [["Hg", "2b", 0, 0, 0], ["Zn", "2c", "1/3", "2/3", 0.25], ["Pd", "2d", "2/3", "1/3", 0.25], ["F", "12i", 0.02, 0.36, 0.1349]], "relaxed_in": "r²SCAN", "starting_structure": "a calculated one from the Alexandria database"}, "ground_state": {"method": "r²SCAN", "program": "dft", "energy_above_hull_meV_per_atom": 38, "band_gap_eV": 1.65, "band_gap_with_spin_orbit_eV": 1.57, "magnetic_order": "antiferromagnetic"}, "notes_on_the_results": {"notes": ["HSE06 with spin–orbit coupling isn't set up here for magnets. The change that the coupling makes in r²SCAN would leave a gap of 3.09 eV, but what it does to this partly filled shell there needn't hold in HSE06."]}, "run_times": {"this_property": ["HSE06 single point with band energies (18 atoms, 48 k-points, bands at 2 k-points, spin-polarised): 2.2 min on 16 vCPUs (Intel Xeon)."]}}